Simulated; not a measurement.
{"material": "β-In₀.₂₅Ga₁.₇₅O₃/β-Ga₂O₃ on β-AlIn₀.₅Ga₀.₅O₃(010)", "family": "junctions of β-Ga₂O₃'s alloys", "design": {"substrate": "beta-AlIn0.5Ga0.5O3", "face": "010", "first": "beta-In0.25Ga1.75O3", "second": "beta-Ga2O3"}, "junction": "β-In₀.₂₅Ga₁.₇₅O₃/β-Ga₂O₃ on β-AlIn₀.₅Ga₀.₅O₃(010)", "structure": "β-gallia", "substrate": "β-AlIn₀.₅Ga₀.₅O₃", "face": "(010)", "method": {"program": "dft", "version": "0.2.0 for most permittivities and relaxations of superlattices", "settings": "PAW at 520 eV. Each layer is relaxed in r²SCAN as a strained bulk crystal. Its band edges are those of a dielectric-dependent hybrid, which is PBE0 with its share of exact exchange set once to the inverse of the layer's electronic permittivity in r²SCAN. r²SCAN adds the shifts from a finer k-mesh and from spin–orbit coupling. The potentials at the atoms of an r²SCAN superlattice line up the two layers, whose middles are held while the interfaces relax, and the barriers are the mean of its two interfaces'."}, "check_against_measurements": {"summary": "The barrier for electrons was compared with 10 measured junctions of β-(Al,Ga)₂O₃ on β-Ga₂O₃ (Bhuiyan et al., 2020, 2021 and 2023; Wakabayashi et al., 2018), each a valence offset from photoemission plus measured gaps, with up to 52% Al, which was rounded to eighths. Its mean error was 0.07 eV in a value and 0.12 eV in a change between two junctions, but nine of the ten come from one laboratory and are uncertain by 0.15 to 0.2 eV, and four are on (100), which isn't offered here since its calculated value depends by up to 0.2 eV on where the alloy's cell is cut. The barrier for holes, on which the type of alignment rests, failed its check, and the face's effect, alloys with In or more Al, other substrates and the gaps are unchecked.", "properties": {"barrier for electrons": {"bar": "met", "least_change_taken_as_resolved": "0.2 eV"}}, "failed": {"barrier for holes": "an error in a change of 0.133 eV, against a bar of 0.06 and 0.125 for predicting no change"}}, "warnings": "An alloy is one small ordered cell, the interfaces are undoped, and the atoms don't vibrate. Whether a layer could be grown, or would relax its strain, separate or take another structure, is untested.", "definitions": "The barrier for electrons is the second layer's conduction edge less the first's, and that for holes is the first's valence edge less the second's. Of the four methods, the last is the result, and the only one that the check against measurements speaks of. The substrate only sets the lattice in the plane. Strain is positive under tension, against a lattice that in an alloy is interpolated linearly between calculated ones.", "barriers_from_the_first_layer_into_the_second_eV": {"r²SCAN": {"electrons": 0.181, "holes": -0.055}, "HSE06": {"electrons": 0.192, "holes": -0.053}, "dielectric-dependent hybrid": {"electrons": 0.197, "holes": -0.046}, "that hybrid with spin–orbit coupling": {"electrons": 0.197, "holes": -0.046}}, "calculated_alignment": "between straddling and staggered, as one barrier is under 0.1 eV", "layers": [{"material": "β-In₀.₂₅Ga₁.₇₅O₃", "is_an_ordered_model_of_an_alloy": true, "strains_along_the_cell_vectors_in_the_plane_percent": [-0.72, -0.33], "principal_strains_in_the_plane_percent": [-0.83, -0.07], "strain_along_the_growth_percent": 0.28, "mean_bonds_A": {"In–O": 2.138, "Ga–O": 2.008, "Ga–O in tetrahedra": 1.844}, "electronic_permittivity_r2scan": 3.81, "share_of_exact_exchange": 0.263, "orbitals_of_the_edges_r2scan": {"valence": {"O 2p": 0.984, "Ga 3d": 0.011}, "conduction": {"O 2s": 0.31, "O 2p": 0.016, "In 5s": 0.106, "Ga 4s": 0.559, "Ga 4p": 0.009}}, "gap_eV": {"r²SCAN": 2.805, "HSE06": 3.937, "dielectric-dependent hybrid": 4.783, "that hybrid with spin–orbit coupling": 4.784}, "structure_before_relaxing_A": {"symbols": ["O", "O", "O", "O", "O", "O", "O", "O", "O", "O", "O", "O", "In", "Ga", "Ga", "Ga", "Ga", "Ga", "Ga", "Ga"], "cell": [[5.819, 0.0, 0.0], [-2.779204, 12.079406, 0.0], [0.0, 0.0, 3.094342]], "positions": [[0.181521, 1.993102, 0.0], [2.795295, 2.089737, 0.0], [0.116998, 5.991385, 0.0], [2.922798, 6.088021, 0.0], [0.244502, 9.989669, 0.0], [2.858275, 10.086304, 0.0], [4.3124, 0.048318, 1.547171], [1.634103, 3.949966, 1.547171], [4.247877, 4.046601, 1.547171], [-1.20808, 8.032805, 1.547171], [1.405693, 8.12944, 1.547171], [-1.272604, 12.031088, 1.547171], [3.046905, 4.106998, 0.0], [-0.007108, 7.972408, 0.0], [1.382493, 1.932705, 1.547171], [1.657303, 10.146701, 1.547171], [4.375977, 1.087147, 0.0], [-1.33618, 10.99226, 0.0], [0.053422, 4.952557, 1.547171], [2.986375, 7.12685, 1.547171]]}, "structure_after_relaxing_A": {"symbols": ["O", "O", "O", "O", "O", "O", "O", "O", "O", "O", "O", "O", "In", "Ga", "Ga", "Ga", "Ga", "Ga", "Ga", "Ga"], "cell": [[5.819, 0.0, 0.0], [-2.779204, 12.079406, 0.0], [0.0, 0.0, 3.094665]], "positions": [[0.136344, 1.85919, 0.0], [2.731912, 1.953419, 0.0], [0.173263, 6.061735, -0.0], [2.977806, 6.263658, -0.0], [0.241401, 9.998396, 0.0], [2.849867, 10.084739, 0.0], [4.297307, -0.001414, 1.547332], [1.525667, 3.878253, 1.547332], [4.409797, 4.044818, 1.547332], [-1.153658, 8.072845, 1.547332], [1.416924, 8.190789, 1.547332], [-1.316458, 11.969693, 1.547332], [3.028737, 4.128586, 0.0], [0.030937, 8.013495, -0.0], [1.31289, 1.82723, 1.547332], [1.645216, 10.164575, 1.547332], [4.331463, 0.998456, 0.0], [-1.355838, 10.969785, 0.0], [0.087226, 5.053437, 1.547332], [3.027162, 7.262376, 1.547332]]}}, {"material": "β-Ga₂O₃", "is_an_ordered_model_of_an_alloy": false, "strains_along_the_cell_vectors_in_the_plane_percent": [0.17, 1.15], "principal_strains_in_the_plane_percent": [-0.08, 1.76], "strain_along_the_growth_percent": -0.58, "mean_bonds_A": {"Ga–O": 2.004, "Ga–O in tetrahedra": 1.849}, "electronic_permittivity_r2scan": 3.79, "share_of_exact_exchange": 0.264, "orbitals_of_the_edges_r2scan": {"valence": {"O 2p": 0.985, "Ga 4p": 0.006, "Ga 3d": 0.007}, "conduction": {"O 2s": 0.315, "O 2p": 0.009, "Ga 4s": 0.662, "Ga 4p": 0.014}}, "gap_eV": {"r²SCAN": 2.931, "HSE06": 4.076, "dielectric-dependent hybrid": 4.934, "that hybrid with spin–orbit coupling": 4.935}, "structure_before_relaxing_A": {"symbols": ["O", "O", "O", "O", "O", "O", "O", "O", "O", "O", "O", "O", "Ga", "Ga", "Ga", "Ga", "Ga", "Ga", "Ga", "Ga"], "cell": [[5.819, 0.0, 0.0], [-2.779204, 12.079406, 0.0], [0.0, 0.0, 3.02381]], "positions": [[0.181521, 1.993102, 0.0], [2.795295, 2.089737, 0.0], [0.116998, 5.991385, 0.0], [2.922798, 6.088021, 0.0], [0.244502, 9.989669, 0.0], [2.858275, 10.086304, 0.0], [4.3124, 0.048318, 1.511905], [1.634103, 3.949966, 1.511905], [4.247877, 4.046601, 1.511905], [-1.20808, 8.032805, 1.511905], [1.405693, 8.12944, 1.511905], [-1.272604, 12.031088, 1.511905], [3.046905, 4.106998, 0.0], [-0.007108, 7.972408, 0.0], [1.382493, 1.932705, 1.511905], [1.657303, 10.146701, 1.511905], [4.375977, 1.087147, 0.0], [-1.33618, 10.99226, 0.0], [0.053422, 4.952557, 1.511905], [2.986375, 7.12685, 1.511905]]}, "structure_after_relaxing_A": {"symbols": ["O", "O", "O", "O", "O", "O", "O", "O", "O", "O", "O", "O", "Ga", "Ga", "Ga", "Ga", "Ga", "Ga", "Ga", "Ga"], "cell": [[5.819, 0.0, 0.0], [-2.779204, 12.079406, 0.0], [0.0, 0.0, 3.021477]], "positions": [[0.177208, 1.968312, -0.0], [2.805926, 2.100184, -0.0], [0.113387, 6.002737, -0.0], [2.926409, 6.076669, -0.0], [0.233871, 9.979222, -0.0], [2.862588, 10.111094, -0.0], [4.316011, 0.036966, 1.510739], [1.623472, 3.939519, 1.510739], [4.25219, 4.071391, 1.510739], [-1.212393, 8.008015, 1.510739], [1.416324, 8.139887, 1.510739], [-1.276214, 12.04244, 1.510739], [3.03286, 4.122544, -0.0], [0.006936, 7.956862, -0.0], [1.396538, 1.917159, 1.510739], [1.643258, 10.162247, 1.510739], [4.381598, 1.083231, -0.0], [-1.341802, 10.996175, -0.0], [0.0478, 4.956472, 1.510739], [2.991996, 7.122934, 1.510739]]}}], "superlattice": {"thicknesses_A": {"β-Ga₂O₃": 10.6, "β-In₀.₂₅Ga₁.₇₅O₃": 10.8}, "atoms_held": [2, 5, 9, 12, 16, 19, 22, 25, 29, 32, 36, 39, 44, 47, 50, 53, 58, 61, 64, 67, 71, 74, 78, 81, 85, 88, 93, 96, 100, 103, 107, 110, 113, 116, 121, 124, 127, 130, 135, 138], "structure_before_relaxing_A": {"symbols": ["O", "O", "O", "O", "O", "O", "O", "O", "O", "O", "O", "O", "O", "O", "O", "O", "O", "O", "O", "O", "O", "O", "O", "O", "O", "O", "O", "O", "O", "O", "O", "O", "O", "O", "O", "O", "O", "O", "O", "O", "O", "O", "Ga", "Ga", "Ga", "Ga", "Ga", "Ga", "Ga", "Ga", "Ga", "Ga", "Ga", "Ga", "Ga", "Ga", "Ga", "Ga", "Ga", "Ga", "Ga", "Ga", "Ga", "Ga", "Ga", "Ga", "Ga", "Ga", "Ga", "Ga", "O", "O", "O", "O", "O", "O", "O", "O", "O", "O", "O", "O", "O", "O", "O", "O", "O", "O", "O", "O", "O", "O", "O", "O", "O", "O", "O", "O", "O", "O", "O", "O", "O", "O", "O", "O", "O", "O", "O", "O", "O", "O", "In", "In", "In", "Ga", "Ga", "Ga", "Ga", "Ga", "Ga", "Ga", "Ga", "Ga", "Ga", "Ga", "Ga", "Ga", "Ga", "Ga", "Ga", "Ga", "Ga", "Ga", "Ga", "Ga", "Ga", "Ga", "Ga", "Ga"], "cell": [[5.819, 0.0, 0.0], [-2.779204, 12.079406, 0.0], [0.0, 0.0, 21.406497]], "positions": [[0.177208, 1.968312, -0.0], [0.177208, 1.968312, 3.021477], [0.177208, 1.968312, 6.042954], [0.177208, 1.968312, 9.064431], [2.805926, 2.100184, 3.021477], [2.805926, 2.100184, 6.042954], [2.805926, 2.100184, 9.064431], [0.113387, 6.002737, -0.0], [0.113387, 6.002737, 3.021477], [0.113387, 6.002737, 6.042954], [0.113387, 6.002737, 9.064431], [2.926409, 6.076669, 3.021477], [2.926409, 6.076669, 6.042954], [2.926409, 6.076669, 9.064431], [0.233871, 9.979222, -0.0], [0.233871, 9.979222, 3.021477], [0.233871, 9.979222, 6.042954], [0.233871, 9.979222, 9.064431], [2.862588, 10.111094, 3.021477], [2.862588, 10.111094, 6.042954], [2.862588, 10.111094, 9.064431], [4.316011, 0.036966, 1.510739], [4.316011, 0.036966, 4.532216], [4.316011, 0.036966, 7.553693], [1.623472, 3.939519, 1.510739], [1.623472, 3.939519, 4.532216], [1.623472, 3.939519, 7.553693], [1.623472, 3.939519, 10.57517], [4.25219, 4.071391, 1.510739], [4.25219, 4.071391, 4.532216], [4.25219, 4.071391, 7.553693], [-1.212393, 8.008015, 1.510739], [-1.212393, 8.008015, 4.532216], [-1.212393, 8.008015, 7.553693], [-1.212393, 8.008015, 10.57517], [1.416324, 8.139887, 1.510739], [1.416324, 8.139887, 4.532216], [1.416324, 8.139887, 7.553693], [-1.276214, 12.04244, 1.510739], [-1.276214, 12.04244, 4.532216], [-1.276214, 12.04244, 7.553693], [-1.276214, 12.04244, 10.57517], [3.03286, 4.122544, -0.0], [3.03286, 4.122544, 3.021477], [3.03286, 4.122544, 6.042954], [3.03286, 4.122544, 9.064431], [0.006936, 7.956862, 3.021477], [0.006936, 7.956862, 6.042954], [0.006936, 7.956862, 9.064431], [1.396538, 1.917159, 1.510739], [1.396538, 1.917159, 4.532216], [1.396538, 1.917159, 7.553693], [1.643258, 10.162247, 1.510739], [1.643258, 10.162247, 4.532216], [1.643258, 10.162247, 7.553693], [1.643258, 10.162247, 10.57517], [4.381598, 1.083231, -0.0], [4.381598, 1.083231, 3.021477], [4.381598, 1.083231, 6.042954], [4.381598, 1.083231, 9.064431], [-1.341802, 10.996175, 3.021477], [-1.341802, 10.996175, 6.042954], [-1.341802, 10.996175, 9.064431], [0.0478, 4.956472, 1.510739], [0.0478, 4.956472, 4.532216], [0.0478, 4.956472, 7.553693], [2.991996, 7.122934, 1.510739], [2.991996, 7.122934, 4.532216], [2.991996, 7.122934, 7.553693], [2.991996, 7.122934, 10.57517], [0.136344, 1.85919, 12.122502], [0.136344, 1.85919, 15.217167], [0.136344, 1.85919, 18.311832], [2.731912, 1.953419, 12.122502], [2.731912, 1.953419, 15.217167], [2.731912, 1.953419, 18.311832], [2.731912, 1.953419, 0.0], [0.173263, 6.061735, 12.122502], [0.173263, 6.061735, 15.217167], [0.173263, 6.061735, 18.311832], [2.977806, 6.263658, 12.122502], [2.977806, 6.263658, 15.217167], [2.977806, 6.263658, 18.311832], [2.977806, 6.263658, 0.0], [0.241401, 9.998396, 12.122502], [0.241401, 9.998396, 15.217167], [0.241401, 9.998396, 18.311832], [2.849867, 10.084739, 12.122502], [2.849867, 10.084739, 15.217167], [2.849867, 10.084739, 18.311832], [2.849867, 10.084739, 0.0], [1.518103, 12.077992, 10.575169], [1.518103, 12.077992, 13.669834], [1.518103, 12.077992, 16.764499], [1.518103, 12.077992, 19.859164], [1.525667, 3.878253, 13.669834], [1.525667, 3.878253, 16.764499], [1.525667, 3.878253, 19.859164], [4.409797, 4.044818, 10.575169], [4.409797, 4.044818, 13.669834], [4.409797, 4.044818, 16.764499], [4.409797, 4.044818, 19.859164], [-1.153658, 8.072845, 13.669834], [-1.153658, 8.072845, 16.764499], [-1.153658, 8.072845, 19.859164], [1.416924, 8.190789, 10.575169], [1.416924, 8.190789, 13.669834], [1.416924, 8.190789, 16.764499], [1.416924, 8.190789, 19.859164], [-1.316458, 11.969693, 13.669834], [-1.316458, 11.969693, 16.764499], [-1.316458, 11.969693, 19.859164], [3.028737, 4.128586, 12.122502], [3.028737, 4.128586, 15.217167], [3.028737, 4.128586, 18.311832], [0.030937, 8.013495, 12.122502], [0.030937, 8.013495, 15.217167], [0.030937, 8.013495, 18.311832], [0.030937, 8.013495, 0.0], [1.31289, 1.82723, 10.575169], [1.31289, 1.82723, 13.669834], [1.31289, 1.82723, 16.764499], [1.31289, 1.82723, 19.859164], [1.645216, 10.164575, 13.669834], [1.645216, 10.164575, 16.764499], [1.645216, 10.164575, 19.859164], [4.331463, 0.998456, 12.122502], [4.331463, 0.998456, 15.217167], [4.331463, 0.998456, 18.311832], [-1.355838, 10.969785, 12.122502], [-1.355838, 10.969785, 15.217167], [-1.355838, 10.969785, 18.311832], [-1.355838, 10.969785, 0.0], [0.087226, 5.053437, 10.575169], [0.087226, 5.053437, 13.669834], [0.087226, 5.053437, 16.764499], [0.087226, 5.053437, 19.859164], [3.027162, 7.262376, 13.669834], [3.027162, 7.262376, 16.764499], [3.027162, 7.262376, 19.859164]]}, "structure_after_relaxing_A": {"symbols": ["O", "O", "O", "O", "O", "O", "O", "O", "O", "O", "O", "O", "O", "O", "O", "O", "O", "O", "O", "O", "O", "O", "O", "O", "O", "O", "O", "O", "O", "O", "O", "O", "O", "O", "O", "O", "O", "O", "O", "O", "O", "O", "Ga", "Ga", "Ga", "Ga", "Ga", "Ga", "Ga", "Ga", "Ga", "Ga", "Ga", "Ga", "Ga", "Ga", "Ga", "Ga", "Ga", "Ga", "Ga", "Ga", "Ga", "Ga", "Ga", "Ga", "Ga", "Ga", "Ga", "Ga", "O", "O", "O", "O", "O", "O", "O", "O", "O", "O", "O", "O", "O", "O", "O", "O", "O", "O", "O", "O", "O", "O", "O", "O", "O", "O", "O", "O", "O", "O", "O", "O", "O", "O", "O", "O", "O", "O", "O", "O", "O", "O", "In", "In", "In", "Ga", "Ga", "Ga", "Ga", "Ga", "Ga", "Ga", "Ga", "Ga", "Ga", "Ga", "Ga", "Ga", "Ga", "Ga", "Ga", "Ga", "Ga", "Ga", "Ga", "Ga", "Ga", "Ga", "Ga", "Ga"], "cell": [[5.819, 0.0, 0.0], [-2.779204, 12.079406, 0.0], [0.0, 0.0, 21.406497]], "positions": [[0.175149, 1.912301, -0.022797], [0.181414, 1.956691, 3.010352], [0.177208, 1.968312, 6.042954], [0.17444, 1.918223, 9.068723], [2.806293, 2.09819, 3.011834], [2.805926, 2.100184, 6.042954], [2.79706, 2.082771, 9.06796], [0.134144, 6.038995, -0.002537], [0.114742, 6.00537, 3.01982], [0.113387, 6.002737, 6.042954], [0.136425, 6.042017, 9.049997], [2.923795, 6.082307, 3.011273], [2.926409, 6.076669, 6.042954], [2.935972, 6.096394, 9.093576], [0.233406, 9.982209, -0.018283], [0.232587, 9.977214, 3.017133], [0.233871, 9.979222, 6.042954], [0.234902, 9.984911, 9.064901], [2.859602, 10.116489, 3.014595], [2.862588, 10.111094, 6.042954], [2.857406, 10.100048, 9.077845], [4.310805, 0.030672, 1.496031], [4.316011, 0.036966, 4.532216], [4.313217, 0.032626, 7.553292], [1.618217, 3.939144, 1.502192], [1.623472, 3.939519, 4.532216], [1.621483, 3.939791, 7.550027], [1.578124, 3.908885, 10.494258], [4.250886, 4.086588, 1.523115], [4.25219, 4.071391, 4.532216], [4.256383, 4.079022, 7.533273], [-1.214056, 8.010278, 1.498025], [-1.212393, 8.008015, 4.532216], [-1.215318, 8.013992, 7.553586], [-1.185074, 8.039506, 10.592214], [1.418695, 8.14623, 1.499088], [1.416324, 8.139887, 4.532216], [1.419135, 8.14508, 7.552392], [-1.276181, 12.026906, 1.491715], [-1.276214, 12.04244, 4.532216], [-1.277938, 12.030109, 7.560743], [-1.296075, 12.003844, 10.604142], [3.027653, 4.118211, 0.026294], [3.031619, 4.122991, 3.02671], [3.03286, 4.122544, 6.042954], [3.028089, 4.117496, 9.021995], [0.004237, 7.960417, 3.015738], [0.006936, 7.956862, 6.042954], [0.011176, 7.983266, 9.062482], [1.393291, 1.901292, 1.490878], [1.396538, 1.917159, 4.532216], [1.392948, 1.900815, 7.560841], [1.645674, 10.161395, 1.49549], [1.643258, 10.162247, 4.532216], [1.644962, 10.163379, 7.556077], [1.64333, 10.161722, 10.601051], [4.364369, 1.062178, -0.029624], [4.381356, 1.0757, 3.011226], [4.381598, 1.083231, 6.042954], [4.365815, 1.065287, 9.075836], [-1.341623, 10.997005, 3.014942], [-1.341802, 10.996175, 6.042954], [-1.348635, 10.985346, 9.075754], [0.047106, 4.971494, 1.499742], [0.0478, 4.956472, 4.532216], [0.049057, 4.967355, 7.557272], [2.990731, 7.120704, 1.489565], [2.991996, 7.122934, 4.532216], [2.991659, 7.122499, 7.560856], [3.007074, 7.191197, 10.584471], [0.141522, 1.904143, 12.126438], [0.136344, 1.85919, 15.217167], [0.139505, 1.895453, 18.316833], [2.743498, 1.965861, 12.130075], [2.731912, 1.953419, 15.217167], [2.741897, 1.963164, 18.308201], [2.797553, 2.084224, -0.022311], [0.143314, 6.02011, 12.107312], [0.173263, 6.061735, 15.217167], [0.141641, 6.021901, 18.337275], [2.960005, 6.243807, 12.153577], [2.977806, 6.263658, 15.217167], [2.959779, 6.242052, 18.288689], [2.932606, 6.096577, -0.047331], [0.238734, 9.989669, 12.121745], [0.241401, 9.998396, 15.217167], [0.237547, 9.987746, 18.322692], [2.853041, 10.094459, 12.135671], [2.849867, 10.084739, 15.217167], [2.848831, 10.097789, 18.309214], [2.855967, 10.101991, -0.030875], [1.527475, 12.09512, 10.590427], [1.520978, 12.079674, 13.67063], [1.518103, 12.077992, 16.764499], [1.523897, 12.09394, 19.85838], [1.536239, 3.879672, 13.65846], [1.525667, 3.878253, 16.764499], [1.57707, 3.9071, 19.947293], [4.330291, 4.055045, 10.437336], [4.405162, 4.036776, 13.654928], [4.409797, 4.044818, 16.764499], [4.323273, 4.061064, 20.005184], [-1.152562, 8.06768, 13.669835], [-1.153658, 8.072845, 16.764499], [-1.185718, 8.035564, 19.855394], [1.414826, 8.164859, 10.59105], [1.412491, 8.186567, 13.66914], [1.416924, 8.190789, 16.764499], [1.415372, 8.163917, 19.856114], [-1.314366, 11.980477, 13.67619], [-1.316458, 11.969693, 16.764499], [-1.296101, 12.00233, 19.845327], [3.043659, 4.129762, 12.082565], [3.028737, 4.128586, 15.217167], [3.043249, 4.12469, 18.349087], [0.022841, 7.987132, 12.120382], [0.030937, 8.013495, 15.217167], [0.021365, 7.989453, 18.322445], [0.009336, 7.980721, -0.016104], [1.355659, 1.869803, 10.596713], [1.319418, 1.842446, 13.676853], [1.31289, 1.82723, 16.764499], [1.353167, 1.869754, 19.852512], [1.642901, 10.161478, 13.671791], [1.645216, 10.164575, 16.764499], [1.642981, 10.159139, 19.849424], [4.349467, 1.011627, 12.133779], [4.331463, 0.998456, 15.217167], [4.346162, 1.003226, 18.309235], [-1.350206, 10.977371, 12.133955], [-1.355838, 10.969785, 15.217167], [-1.351684, 10.97443, 18.313968], [-1.348815, 10.986907, -0.027596], [0.068141, 5.001722, 10.558188], [0.088686, 5.041141, 13.672908], [0.087226, 5.053437, 16.764499], [0.066472, 5.001767, 19.890767], [3.025541, 7.263116, 13.678096], [3.027162, 7.262376, 16.764499], [3.006294, 7.185094, 19.863227]]}}, "run_times": ["r²SCAN relaxation of a strained layer in the DFT code, 2 runs (20 atoms): 18 to 36 s each on 16 vCPUs (AMD EPYC).", "r²SCAN bands and permittivity of a strained layer in the DFT code, 2 runs (20 atoms): 72 to 131 s each on 16 vCPUs (AMD EPYC).", "r²SCAN, HSE06, dielectric-dependent hybrid and spin–orbit levels of a strained layer in the DFT code, 2 runs (20 atoms): 66 to 78 s each on 16 vCPUs (AMD EPYC).", "r²SCAN relaxation of the superlattice (140 atoms): 337 s on 16 vCPUs (Intel Xeon)."]}